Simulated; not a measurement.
{"formula": "Ca2Pt2Ag", "space_group": "Immm", "property": "surface energy and work function", "of": {"face": "(0 1 1)", "terminations": ["Ag, with Pt at 1.28 Å beneath it as cut", "Pt, with Ca at 0.13 Å beneath it as cut"]}, "method": {"name": "r²SCAN on a slab", "program": "dft", "known_error": "In our r²SCAN tests, work functions were 0.2 eV too low on average and up to 0.7 (37 faces of 16 crystals), and five elements' mean surface energies within 21% of measurement; compounds' are untested."}, "notes": ["The surface stress is rough: in our test on one face of a metal, it went from 0.8 to 1.9 N/m with the mesh and the thickness.", "The slab's two sides differ, so its energy and stress are their means, and any pair of numbers is in the order of the terminations.", "The slab is bare and stoichiometric. A learned potential (PET-OMat) chose its cut and starting positions, from which r²SCAN relaxed it, with its middle held. A reconstruction may have been missed, and no other thickness was tried.", "The values leave out spin–orbit coupling."], "values": {"mean_surface_energy_J_per_m2": 1.08, "work_function_eV": [4.01, 3.19], "mean_tensile_surface_stress_averaged_over_directions_N_per_m": 0.8, "outer_atoms_move_out_from_slab_middle_A": [{"Ag": -0.15}, {"Pt": -0.18}]}, "structure": {"cell": {"a": 4.488, "b": 5.72, "c": 8.403}, "sites": [["Ca", "4i", 0, 0, 0.2989], ["Pt", "4g", 0, 0.271, 0], ["Ag", "2b", 0, 0.5, 0.5]], "relaxed_in": "r²SCAN", "starting_structure": "a calculated one, made by putting other elements into a structure from the Materials Project or the Crystallography Open Database and relaxing it with the learned potential PET-OMat", "slab": {"atoms": 15, "thickness_A": 14.2, "surface_cell": {"a": 4.49, "b": 5.56, "gamma": 66.2}}}, "ground_state": {"method": "r²SCAN", "program": "dft", "energy_above_hull_meV_per_atom": 0, "magnetic_order": "none"}, "notes_on_the_results": {"notes": ["The cut breaks 17.5 Ca–Ag (3.32 to 3.37 Å), 8.8 Ca–Ca (3.73 Å), 8.8 Ca–Pt (2.95 Å), 8.8 Pt–Ag (2.73 Å) and 4.4 Pt–Pt (3.10 Å) bonds per nm², for the two new faces together.", "Another cut of this face gives 1.05 J/m²."]}, "run_times": {"this_property": ["The learned potential PET-OMat, first guess at the structure, which DFT may not use (5 atoms): 9 s on 4 vCPUs (AMD EPYC).", "The learned potential PET-OMat, screening and relaxations of candidate slabs, 3 runs (at most 112 atoms): from 36 s (1 face) to 68 s (12 faces) on 16 vCPUs, summing to 2.4 min.", "r²SCAN relaxation in a fixed cell (20 atoms, 63 k-points, cell with vacuum, 4 steps): 20 s on 16 vCPUs (AMD EPYC).", "r²SCAN single point, 3 runs: from 25 s (20 atoms, 130 k-points, cell with vacuum) to 30 s (10 atoms, 1,020 k-points) on 16 vCPUs (AMD EPYC), summing to 81 s.", "r²SCAN single point (5 atoms, 2,080 k-points): 2.3 min on 4 vCPUs (Intel Xeon Platinum 8488C).", "r²SCAN relaxation in a fixed cell, 4 runs (cell with vacuum, 4 steps): from 28 s (15 atoms, 81 k-points) to 74 s (30 atoms, 35 k-points) on 16 vCPUs (AMD EPYC), summing to 3.3 min.", "r²SCAN single point, 5 runs: from 24 s (5 atoms, 2,366 k-points) to 2.0 min (40 atoms, 60 k-points, cell with vacuum) on 16 vCPUs, summing to 4.7 min.", "r²SCAN single point (5 atoms, 1,700 k-points): 44 s on 4 vCPUs (AMD EPYC).", "Together these used 3.5 vCPU-hours.", "These runs were for 5 cuts of its faces together."]}}